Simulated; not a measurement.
{"formula": "CrPt12Cu3", "space_group": "P4/mmm", "property": "relaxed structure and formation energy", "method": {"name": "r²SCAN", "program": "our DFT code", "known_error": "On magnetic metals in our tests, it missed measured formation enthalpies by 0.08 eV per atom and volumes by 2% on average. Its competing phases and elements may have used any of our builds. Put on one zero, their energies agreed within 0.13 meV per atom in nine of ten, but about one magnetic run in fifty ended in another state."}, "notes": ["A learned potential took the relaxation's first steps, and DFT finished it. No distortion of lower symmetry was looked for, except any that an order of spins or orbitals brings, so the crystal may be unstable against one.", "The values with spin–orbit coupling rest on a further run, with no atom moved and the spins started along c. All the others leave it out. In our tests on six compounds, our DFT code and VASP differed by 0.01 eV per atom on average in the coupling's effect on the formation energy.", "The hull is built from a list of measured and predicted phases of these elements, in the same method. Most of those were relaxed by a learned potential and then loosely by DFT, which in a few left the potential's cell as it was.", "In our tests the cohesive energies of 22 transition metals missed by 0.4 eV per atom on average, and a compound carries its elements' errors in proportion.", "The states at the Fermi level are averaged over about 0.1 eV.", "A label such as Pt1 counts that element's sites, in the structure's order.", "The formation energy is relative to antiferromagnetic bcc Cr, fcc Pt and fcc Cu.", "Our list of phases has no other structure of this formula, so none was compared.", "r²SCAN puts the magnetic metals Cr, Fe and Co too low in energy beside many of their compounds, so one that has been made can seem unstable, most of all where that element is among its competing phases. In our tests, the formation energies of CoSb, Co₂P, Zr₂Co, HfCo₂, FeGe, FeSi and Cr₃Si lay about 0.1 to 0.2 eV per atom above measured ones, but those of Pt's alloys with Cr or Fe (CrPt₃, FePt, FePt₃ and Fe₃Pt) lay about as far below.", "r²SCAN can give a metal moments that are too large, or that the real one lacks, and can choose the wrong order."], "structure": {"cell": {"a": 3.878, "c": 15.453}, "sites": [["Cr", "1a", 0, 0, 0], ["Pt", "1c", 0.5, 0.5, 0], ["Pt", "1d", 0.5, 0.5, 0.5], ["Pt", "2h", 0.5, 0.5, 0.251], ["Pt", "4i", 0, 0.5, 0.1258], ["Pt", "4i", 0, 0.5, 0.3756], ["Cu", "1b", 0, 0, 0.5], ["Cu", "2g", 0, 0, 0.2519]], "relaxed_in": "r²SCAN", "before_relaxation": {"source": "a calculated one from the Alexandria database", "space_group": "P4/mmm", "cell": {"a": 3.901, "c": 15.65}, "sites": [["Cr", "1a", 0, 0, 0], ["Pt", "1c", 0.5, 0.5, 0], ["Pt", "1d", 0.5, 0.5, 0.5], ["Pt", "2h", 0.5, 0.5, 0.2502], ["Pt", "4i", 0, 0.5, 0.1242], ["Pt", "4i", 0, 0.5, 0.3751], ["Cu", "1b", 0, 0, 0.5], ["Cu", "2g", 0, 0, 0.2509]]}}, "values": {"formation_energy_eV_per_atom": -0.189, "energy_above_hull_meV_per_atom": 3, "cohesive_energy_eV_per_atom": 5.4, "band_gap_eV": 0.0, "states_at_fermi_level_per_eV_per_atom": 0.91, "unenhanced_sommerfeld_coefficient_mJ_per_K2_per_mol_of_atoms": 2.15, "density_g_per_cm3": 18.46, "volume_Å3_per_atom": 14.52, "magnetic_order": "antiferromagnetic", "kind_of_order_is_decided_in_this_method": true, "net_moment_μB_per_formula_unit": 0.0, "formation_energy_with_spin_orbit_eV_per_atom": -0.174, "band_gap_with_spin_orbit_eV": 0.0, "states_at_fermi_level_with_spin_orbit_per_eV_per_atom": 0.89, "dimensions_of_bonding": 3, "is_polar": false, "nearest_neighbours_Å": {"Pt–Cu": 2.72, "Pt–Pt": 2.73, "Cr–Pt": 2.74}, "neighbours": {"Cr": "12 Pt (4 at 2.74 and 8 at 2.75 Å) [cuboctahedron]", "Pt1": "4 Cr at 2.74 Å and 8 Pt at 2.75 Å [cuboctahedron]", "Pt2, Pt3 and Pt5": "8 Pt at 2.73 to 2.74 Å and 4 Cu at 2.72 to 2.74 Å [cuboctahedron]", "Pt4": "8 Pt (6 at 2.74 and 2 at 2.75 Å), 2 Cr at 2.75 Å and 2 Cu at 2.75 Å [cuboctahedron]", "Cu1 and Cu2": "12 Pt at 2.72 to 2.75 Å [cuboctahedron]"}, "shortest_distances_of_other_pairs_Å": {"Cu–Cu": 3.83, "Cr–Cr": 3.88, "Cr–Cu": 3.89}, "lowest_mixture_of_other_formulas": [{"formula": "Pt3Cu", "space_group": "Cmmm", "share_of_atoms": 0.5, "formation_energy_eV_per_atom": -0.141, "structure_is_from": "Alexandria"}, {"formula": "CrPt6Cu", "space_group": "P4/mmm", "share_of_atoms": 0.5, "formation_energy_eV_per_atom": -0.243, "structure_is_from": "Alexandria"}], "energy_above_that_mixture_meV_per_atom": 3}, "run_times": {"relaxation_and_ground_state": ["The learned potential PET-OMat, first guess at the structure, which DFT may not use (16 atoms): 9 s on 4 vCPUs (AMD EPYC).", "Our DFT code, r²SCAN single point, 3 runs (16 atoms, spin-polarised): from 22 s (196 k-points, light settings) to 24 s (200 k-points, light settings) on 4 vCPUs, summing to 70 s.", "Our DFT code, r²SCAN single point, 9 runs (spin-polarised): from 14 s (32 atoms, 100 k-points, light settings) to 49 s (32 atoms, 324 k-points) on 16 vCPUs, summing to 4.0 min.", "Our DFT code, r²SCAN relaxation, 2 runs (spin-polarised): 24 s (16 atoms, 196 k-points, 5 steps) and 73 s (32 atoms, 324 k-points, 4 steps) on 16 vCPUs.", "Our DFT code, r²SCAN single point with band energies (32 atoms, 324 k-points, bands at 65 k-points, spin-polarised): 5.2 min on 16 vCPUs (Intel Xeon).", "Our DFT code, r²SCAN single point with density of states (32 atoms, 49 k-points, 392-point k-mesh for the density of states, spin-polarised): 27 s on 16 vCPUs (AMD EPYC).", "Our DFT code, r²SCAN+SOC single point with density of states (32 atoms, 49 k-points, 392-point k-mesh for the density of states): 2.9 min on 16 vCPUs (AMD EPYC).", "Together these used 3.8 vCPU-hours."]}}